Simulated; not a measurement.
{"formula": "CrSe3", "space_group": "P2_1/m", "property": "orbital make-up of the electronic states", "method": {"name": "r²SCAN+rVV10, with Löwdin's projections of the states", "program": "our DFT code", "known_error": "In our tests on 61 crystals, our DFT code and VASP agreed within 0.05 eV on a centre and 1 point on a share nine times in ten, but another choice of orbitals often changes a share by 10 to 60% of itself, and typically moves a centre by 0.1 eV, or by 0.3 for an early metal's d and 0.7 for a metal's p."}, "notes": ["Our DFT code projects the states on free atoms' orbitals, made orthogonal by Löwdin's method, and our own script averages over energy, so counts and shares are approximate.", "A shell's centre is the mean energy of the middle 80% of its filled states, over all its element's atoms, and its marks are the means around their 10% and 90% points. Its count includes its share of the bonds, so a formally empty shell has one too.", "Energies are from the valence-band top, and states are counted down to −17 eV. A shell may have gaps between its marks, so its centre is a mean and needn't be a level. Weight in a distant band can pull a mark far out, and the centre too.", "The shares of the highest filled and the lowest empty state are means over any states that are degenerate with them. Those within 0.3 eV can differ, since a flatter band nearby can outweigh that state.", "The rest of the states lies in shells that aren't named, such as most elements' outer s, or in no orbital, as between the atoms. Most metals' empty p shells aren't projected on, so their neighbours' counts and shares take in part of that weight.", "These states are calculated without spin–orbit coupling, which would split Se 4p.", "The remaining notes are on the crystal's structure and ground state.", "r²SCAN+rVV10 can choose the wrong magnetic order, or give one to a crystal that really has none."], "caution": "The crystal's structure or ground state is in some doubt; see the notes after the results.", "structure": {"cell": {"a": 6.919, "b": 3.477, "c": 7.61, "beta": 96.18}, "sites": [["Cr", "2e", 0.2029, 0.25, 0.1419], ["Se", "2e", 0.5377, 0.25, 0.7392], ["Se", "2e", 0.8369, 0.25, 0.0944], ["Se", "2e", 0.8294, 0.25, 0.6175]], "relaxed_in": "r²SCAN+rVV10", "starting_structure": "a calculated one from the Alexandria database"}, "values": {"filled_shells": {"Cr 3d": {"electrons_per_atom": 4.9, "centre_eV": -2.69, "lower_mark_eV": -5.9, "upper_mark_eV": -1.3}, "Se 4p": {"electrons_per_atom": 4.3, "centre_eV": -3.66, "lower_mark_eV": -6.3, "upper_mark_eV": -1.4}}, "shares_within_0.3_eV_of_the_valence_band_top_percent": {"Se 4p": 82, "Cr 3d": 17, "the rest": 1}, "shares_within_0.3_eV_of_the_conduction_band_bottom_percent": {"Se 4p": 60, "Cr 3d": 36, "the rest": 4}, "shares_of_the_highest_filled_state_percent": {"Se 4p": 81, "Cr 3d": 18, "the rest": 1}, "shares_of_the_lowest_empty_state_percent": {"Se 4p": 54, "Cr 3d": 43, "the rest": 4}}, "ground_state": {"method": "r²SCAN+rVV10", "program": "our DFT code", "energy_above_hull_meV_per_atom": 106, "magnetic_order": "antiferromagnetic", "kind_of_order_is_decided_in_this_method": false}, "notes_on_the_results": {"notes": ["The remaining notes are on the crystal's structure and ground state.", "Another structure of this formula, one built by analogy with a form of CrTe₃, in space group P2_1/c, lies 102 meV per atom below the crystal.", "The magnetic order is undecided, since the lowest states are too close to rank with confidence.", "Calculated moments can open a gap as narrow as this crystal's in one that is really a metal, as r²SCAN's do in TaSe₂, though a real gap may also be wider."]}, "run_times": {"this_property": ["Our DFT code, r²SCAN+rVV10 single point with density of states (16 atoms, 150 k-points, 512-point k-mesh for the density of states, spin-polarised): 2.3 min on 16 vCPUs (AMD EPYC)."]}}